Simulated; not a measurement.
{"material": "amorphous Sc₀.₇La₀.₃O₁.₅ on monolayer WS₂", "family": "amorphous insulators on monolayer channels", "design": {"channel": "WS2", "host": "Sc", "guest": "La", "share": 0.3, "nitrogen": 0}, "what": "one periodic stack of partly crystallised Sc₀.₇La₀.₃O₁.₅ and monolayer WS₂, with two interfaces", "formula": "La13Sc31W12H8O70S24", "method": "A stack is periodic, with one perfect trigonal prismatic sheet of 12 formula units between the two faces of a film of the insulator. The film was melted and quenched alone by the learned potential PET-MAD, with every mass set to 25 u, and four hydrogens on each face, which extra anions balance (two H₂O in an oxide). Restraints kept it within 21 Å, the anions apart, and each hydrogen on an anion near its face. That potential, with D3's dispersion, laid the sheet on the film and set the stack's height. Then r²SCAN+rVV10 relaxed its atoms for up to about eight steps at Γ, and r²SCAN at one other k-point lined up the sheet and the film's middle by the potentials at their atoms. The insulator's edges are medians over 6 cells of the glass alone, which PET-MAD quenched and r²SCAN relaxed. They are from PBE0 with 1/ε∞ of exact exchange, in one snapshot of PET-MAD's zero-point and 300 K vibrations. The sheet is cut from the 2H crystal, as r²SCAN+rVV10 relaxes that. Its edges are the free sheet's in HSE06, each moved as spin–orbit coupling moves r²SCAN's. The code is our DFT code, but for the crystal, the spin–orbit shifts and the glass's ε∞, which are VASP's.", "check_against_measurements": {"summary": "This method failed its check, against 20 barriers for holes by photoemission on MoS₂ and WS₂ of one or more layers. A change of insulator was 1.31 eV off (root mean square), where 0.5 was allowed and predicting no change gives 1.28. The values were 1.0 eV off, and the worst, one each of TiO₂ and ZnO, 2.5 eV. Three changes of channel on silica were 0.95 eV off, against 0.57. Six conduction edges by internal photoemission were from 0.4 eV too low to 1.4 eV too high. These figures are from before hydrogen was tethered to the anions in the melt. The channel's gap, which the barrier for electrons subtracts, is unchecked, as are the density, the permittivity and the bonds.", "properties": {}}, "caveats": ["The barriers rest on the dipoles of the film's faces, which the potential and the assumed amount of hydrogen set, and the standard errors leave that out. The potential feels no long-range field, and nothing keeps a film unpolarised. So a stack's barriers are for the film's middle, between faces whose own can differ by 2 eV. An insulator that is grown on a sheet may meet it quite differently, and its screening of the sheet's gap isn't included.", "A stack has a gap if r²SCAN gives it over 0.3 eV at its one k-point. The others are averaged in, and the mean is unsound if they are the majority.", "By our own rule, a cell is partly crystallised if its cations' strongest Bragg peak is over half a perfect crystal's. Glassy ones have 0.15 to 0.4 of it, and some lie between.", "The hybrid's gaps of these glasses can miss those of real films by about 2 eV either way. Silica's is 9.9 eV against a measured 8.9 (Afanas'ev and Stesmans, 2000).", "The quick quench leaves defects in some films, such as molecules of water, or silicon with under four anions."], "this_stack": {"electron_barrier_ev": 2.955, "hole_barrier_ev": 0.695, "r2scan_gap_at_one_k_point_ev": 1.866}, "mean_of_all_stacks": {"electron_barrier_ev": 3.158, "hole_barrier_ev": 0.491, "percent_with_a_gap": 100.0}, "partly_crystallised": true, "strongest_bragg_peak_of_the_cations": 0.509, "closest_pair_across_without_hydrogen": {"atoms": "S–O", "angstrom": 2.83}, "hydrogens_on_no_anion": 0, "oxygens_with_two_or_more_hydrogens": 0, "quench_ps": 15.0, "structure_from_learned_potential": {"lattice_angstrom": [[10.97, 0.0, 0.0], [-5.485, 9.5, 0.0], [0.0, 0.0, 22.416]], "sites_fractional": [["W", 0.1455, 0.6621, 0.0658], ["S", 0.8108, 0.3271, 0.9963], ["S", 0.8128, 0.3282, 0.1358], ["W", 0.3107, 0.9929, 0.0669], ["S", 0.9788, 0.6611, 0.9969], ["S", 0.9786, 0.6604, 0.1364], ["W", 0.1446, 0.1594, 0.0664], ["S", 0.8106, 0.8255, 0.9967], ["S", 0.8124, 0.8281, 0.1373], ["W", 0.3112, 0.4928, 0.0664], ["S", 0.9788, 0.16, 0.9958], ["S", 0.9774, 0.1605, 0.1345], ["W", 0.4784, 0.8271, 0.0666], ["S", 0.1457, 0.4949, 0.996], ["S", 0.1452, 0.4966, 0.1341], ["W", 0.4774, 0.3267, 0.068], ["S", 0.1447, 0.9929, 0.9968], ["S", 0.1431, 0.9919, 0.1359], ["W", 0.6458, 0.6606, 0.0676], ["S", 0.3114, 0.3258, 0.9974], ["S", 0.3098, 0.3266, 0.1368], ["W", 0.8112, 0.9925, 0.0661], ["S", 0.4787, 0.6586, 0.9977], ["S", 0.4772, 0.6597, 0.1367], ["W", 0.6456, 0.1607, 0.0666], ["S", 0.3127, 0.8283, 0.9968], ["S", 0.312, 0.8268, 0.1363], ["W", 0.8119, 0.4941, 0.0666], ["S", 0.4777, 0.1605, 0.998], ["S", 0.4783, 0.1596, 0.1366], ["W", 0.977, 0.8262, 0.0666], ["S", 0.6424, 0.4922, 0.9982], ["S", 0.646, 0.4939, 0.1369], ["W", 0.9781, 0.3274, 0.0652], ["S", 0.6451, 0.9938, 0.9971], ["S", 0.6449, 0.9937, 0.1358], ["Sc", 0.3451, 0.938, 0.6785], ["O", 0.1749, 0.2479, 0.7072], ["O", 0.2672, 0.0282, 0.6156], ["O", 0.6636, 0.1516, 0.8567], ["O", 0.5756, 0.6994, 0.7376], ["Sc", 0.5595, 0.5232, 0.3344], ["La", 0.4773, 0.2229, 0.5818], ["Sc", 0.553, 0.0169, 0.3341], ["O", 0.3316, 0.3388, 0.5662], ["O", 0.6903, 0.067, 0.5781], ["La", 0.0452, 0.9908, 0.6723], ["O", 0.1144, 0.5357, 0.7029], ["Sc", 0.6499, 0.8322, 0.3982], ["O", 0.3495, 0.968, 0.3476], ["O", 0.7008, 0.7771, 0.5864], ["La", 0.6989, 0.6317, 0.662], ["O", 0.5366, 0.1352, 0.6761], ["Sc", 0.7755, 0.8834, 0.769], ["O", 0.2128, 0.232, 0.4502], ["O", 0.9315, 0.0659, 0.8103], ["Sc", 0.5012, 0.962, 0.8243], ["O", 0.7532, 0.5221, 0.3434], ["Sc", 0.1259, 0.5465, 0.7953], ["O", 0.6935, 0.8741, 0.486], ["O", 0.5019, 0.4018, 0.4146], ["Sc", 0.3395, 0.379, 0.6536], ["O", 0.3716, 0.042, 0.8348], ["O", 0.6736, 0.4511, 0.7804], ["O", 0.6488, 0.4798, 0.5696], ["Sc", 0.1923, 0.8588, 0.8109], ["O", 0.7774, 0.5988, 0.469], ["O", 0.2242, 0.5702, 0.3642], ["O", 0.4962, 0.8652, 0.6554], ["O", 0.3434, 0.4158, 0.3156], ["Sc", 0.8811, 0.9521, 0.5367], ["Sc", 0.9355, 0.7572, 0.4299], ["La", 0.2953, 0.7588, 0.4407], ["O", 0.0644, 0.4043, 0.5799], ["Sc", 0.1862, 0.2132, 0.2848], ["O", 0.1763, 0.4559, 0.4687], ["O", 0.8438, 0.0219, 0.6871], ["O", 0.7954, 0.2471, 0.7261], ["O", 0.9713, 0.7632, 0.6137], ["O", 0.1688, 0.9003, 0.724], ["Sc", 0.858, 0.8755, 0.2991], ["O", 0.494, 0.8432, 0.28], ["O", 0.1586, 0.0678, 0.3525], ["O", 0.5284, 0.9242, 0.4143], ["O", 0.3531, 0.8277, 0.7596], ["O", 0.7374, 0.7488, 0.8384], ["O", 0.4895, 0.8058, 0.8785], ["O", 0.0423, 0.6624, 0.3967], ["Sc", 0.9034, 0.2067, 0.3018], ["O", 0.1121, 0.6708, 0.5229], ["La", 0.5517, 0.5763, 0.5092], ["Sc", 0.031, 0.4446, 0.4063], ["O", 0.8688, 0.7763, 0.7306], ["O", 0.1044, 0.3454, 0.2493], ["O", 0.8359, 0.4942, 0.6622], ["O", 0.0289, 0.1123, 0.5876], ["Sc", 0.2924, 0.4311, 0.4026], ["Sc", 0.2033, 0.9425, 0.2893], ["O", 0.0182, 0.6507, 0.7794], ["O", 0.7634, 0.0481, 0.3578], ["O", 0.0226, 0.8471, 0.853], ["La", 0.5059, 0.5996, 0.8391], ["O", 0.8684, 0.879, 0.39], ["Sc", 0.6718, 0.047, 0.6806], ["Sc", 0.3944, 0.6864, 0.7132], ["Sc", 0.7024, 0.3412, 0.297], ["O", 0.6559, 0.9835, 0.7699], ["Sc", 0.1538, 0.863, 0.5568], ["La", 0.1718, 0.2572, 0.8129], ["O", 0.8576, 0.3784, 0.458], ["O", 0.9147, 0.4079, 0.3156], ["O", 0.2789, 0.124, 0.2464], ["O", 0.3922, 0.3567, 0.8556], ["Sc", 0.6889, 0.403, 0.427], ["Sc", 0.8482, 0.6548, 0.8138], ["O", 0.3031, 0.5302, 0.7841], ["O", 0.7916, 0.5099, 0.8827], ["O", 0.9378, 0.1294, 0.4826], ["O", 0.0197, 0.3462, 0.8185], ["Sc", 0.036, 0.6752, 0.689], ["Sc", 0.9869, 0.6261, 0.3113], ["Sc", 0.1296, 0.2788, 0.5261], ["O", 0.551, 0.3787, 0.2662], ["Sc", 0.675, 0.342, 0.7107], ["La", 0.7154, 0.1227, 0.4728], ["O", 0.3042, 0.9572, 0.4907], ["Sc", 0.5727, 0.8548, 0.5733], ["Sc", 0.8239, 0.1742, 0.8077], ["Sc", 0.0237, 0.0985, 0.4084], ["O", 0.1982, 0.6985, 0.8638], ["O", 0.6952, 0.1585, 0.261], ["O", 0.9846, 0.8027, 0.291], ["O", 0.6535, 0.731, 0.3092], ["O", 0.6153, 0.2231, 0.3673], ["O", 0.4014, 0.712, 0.5292], ["O", 0.2166, 0.7589, 0.6304], ["La", 0.3617, 0.1357, 0.4206], ["Sc", 0.2283, 0.608, 0.5814], ["La", 0.9977, 0.3, 0.67], ["O", 0.5775, 0.2389, 0.4883], ["O", 0.0104, 0.894, 0.4968], ["O", 0.9651, 0.0738, 0.2717], ["La", 0.2869, 0.6062, 0.2687], ["O", 0.1693, 0.7247, 0.2691], ["La", 0.5634, 0.2929, 0.8643], ["O", 0.491, 0.6283, 0.4104], ["O", 0.3607, 0.5656, 0.6396], ["O", 0.5122, 0.3776, 0.6733], ["La", 0.8776, 0.5191, 0.553], ["O", 0.0532, 0.2769, 0.3682], ["H", 0.0749, 0.3199, 0.2086], ["H", 0.6711, 0.1143, 0.2221], ["H", 0.4612, 0.3011, 0.2521], ["H", 0.5678, 0.8174, 0.279], ["H", 0.9834, 0.9047, 0.8649], ["H", 0.8501, 0.5416, 0.9177], ["H", 0.284, 0.7215, 0.8848], ["H", 0.5511, 0.8459, 0.9124]]}, "structure_after_r2scan": {"lattice_angstrom": [[10.97, 0.0, 0.0], [-5.485, 9.5, 0.0], [0.0, 0.0, 22.416]], "sites_fractional": [["W", 0.1308, 0.671, 0.0648], ["S", 0.7961, 0.3351, 0.9952], ["S", 0.7968, 0.3366, 0.1352], ["W", 0.2956, 0.0018, 0.0655], ["S", 0.9645, 0.6702, 0.9952], ["S", 0.9633, 0.6698, 0.1351], ["W", 0.1294, 0.1678, 0.0657], ["S", 0.7951, 0.8342, 0.9944], ["S", 0.797, 0.8358, 0.1354], ["W", 0.295, 0.5002, 0.0662], ["S", 0.9635, 0.1688, 0.9946], ["S", 0.9602, 0.167, 0.1338], ["W", 0.4618, 0.8349, 0.0654], ["S", 0.1306, 0.5027, 0.9951], ["S", 0.1287, 0.505, 0.1345], ["W", 0.4627, 0.3357, 0.0664], ["S", 0.13, 0.0028, 0.9947], ["S", 0.1278, 0.9999, 0.1351], ["W", 0.6301, 0.6684, 0.0657], ["S", 0.2955, 0.3347, 0.9962], ["S", 0.2958, 0.3338, 0.1366], ["W", 0.7957, 0.0008, 0.0644], ["S", 0.4613, 0.6654, 0.9967], ["S", 0.463, 0.6684, 0.1358], ["W", 0.63, 0.1692, 0.0652], ["S", 0.2973, 0.837, 0.9949], ["S", 0.2964, 0.8363, 0.1357], ["W", 0.7966, 0.5026, 0.065], ["S", 0.4626, 0.1695, 0.9959], ["S", 0.463, 0.1678, 0.1357], ["W", 0.9626, 0.8358, 0.0645], ["S", 0.6282, 0.5014, 0.9956], ["S", 0.6311, 0.5031, 0.1357], ["W", 0.9628, 0.3358, 0.0647], ["S", 0.6286, 0.0016, 0.9953], ["S", 0.6294, 0.0009, 0.1343], ["Sc", 0.352, 0.9424, 0.6804], ["O", 0.1802, 0.2512, 0.7062], ["O", 0.2745, 0.0308, 0.6168], ["O", 0.6711, 0.1472, 0.8606], ["O", 0.5881, 0.7048, 0.7394], ["Sc", 0.5605, 0.5148, 0.3326], ["La", 0.4836, 0.221, 0.5827], ["Sc", 0.5518, 0.0072, 0.3331], ["O", 0.3409, 0.3413, 0.5647], ["O", 0.6842, 0.0691, 0.5796], ["La", 0.0519, 0.9955, 0.6719], ["O", 0.1376, 0.5514, 0.7018], ["Sc", 0.6497, 0.8265, 0.4011], ["O", 0.3491, 0.9603, 0.3469], ["O", 0.7115, 0.7826, 0.5885], ["La", 0.7033, 0.6331, 0.6627], ["O", 0.5415, 0.1386, 0.678], ["Sc", 0.785, 0.8862, 0.77], ["O", 0.2178, 0.2279, 0.4506], ["O", 0.9395, 0.0675, 0.8139], ["Sc", 0.5088, 0.958, 0.8257], ["O", 0.7533, 0.5127, 0.3427], ["Sc", 0.1408, 0.5543, 0.7946], ["O", 0.6922, 0.8737, 0.4888], ["O", 0.5033, 0.3985, 0.4126], ["Sc", 0.3446, 0.3804, 0.652], ["O", 0.3822, 0.0422, 0.8359], ["O", 0.6776, 0.4597, 0.7794], ["O", 0.6559, 0.4829, 0.5711], ["Sc", 0.1999, 0.8597, 0.8118], ["O", 0.7786, 0.5984, 0.467], ["O", 0.2235, 0.5625, 0.364], ["O", 0.5028, 0.8681, 0.6581], ["O", 0.3446, 0.4105, 0.3143], ["Sc", 0.8861, 0.9419, 0.5343], ["Sc", 0.9386, 0.7536, 0.4253], ["La", 0.2996, 0.7475, 0.4441], ["O", 0.0856, 0.402, 0.5842], ["Sc", 0.1856, 0.207, 0.2842], ["O", 0.1757, 0.4473, 0.4673], ["O", 0.8544, 0.0335, 0.6898], ["O", 0.7936, 0.2483, 0.729], ["O", 0.9782, 0.766, 0.6135], ["O", 0.1767, 0.9051, 0.7262], ["Sc", 0.8553, 0.8785, 0.3038], ["O", 0.4937, 0.8331, 0.2782], ["O", 0.1593, 0.0633, 0.3516], ["O", 0.5331, 0.9228, 0.4141], ["O", 0.3568, 0.8259, 0.7624], ["O", 0.7501, 0.7534, 0.8401], ["O", 0.4982, 0.7998, 0.8783], ["O", 0.041, 0.6474, 0.3983], ["Sc", 0.9025, 0.1968, 0.3001], ["O", 0.123, 0.6686, 0.5265], ["La", 0.5497, 0.5702, 0.5111], ["Sc", 0.0306, 0.4347, 0.4065], ["O", 0.8783, 0.7774, 0.7316], ["O", 0.1069, 0.3417, 0.2469], ["O", 0.8486, 0.4942, 0.6619], ["O", 0.0358, 0.0988, 0.5838], ["Sc", 0.2964, 0.4259, 0.4024], ["Sc", 0.1978, 0.9331, 0.2916], ["O", 0.0278, 0.6527, 0.7798], ["O", 0.7607, 0.0264, 0.349], ["O", 0.0307, 0.8471, 0.8554], ["La", 0.519, 0.5946, 0.8371], ["O", 0.8678, 0.8799, 0.3943], ["Sc", 0.6778, 0.0514, 0.6812], ["Sc", 0.406, 0.6904, 0.7148], ["Sc", 0.7023, 0.3309, 0.2981], ["O", 0.6632, 0.9843, 0.7711], ["Sc", 0.1634, 0.8648, 0.5573], ["La", 0.1785, 0.2584, 0.8115], ["O", 0.8589, 0.3746, 0.4591], ["O", 0.9132, 0.3972, 0.3152], ["O", 0.2723, 0.1115, 0.244], ["O", 0.3965, 0.3513, 0.859], ["Sc", 0.6916, 0.4006, 0.4273], ["Sc", 0.8573, 0.6561, 0.8139], ["O", 0.3147, 0.532, 0.7854], ["O", 0.7945, 0.5054, 0.8828], ["O", 0.9397, 0.1258, 0.4828], ["O", 0.0266, 0.3491, 0.8093], ["Sc", 0.0434, 0.6826, 0.6889], ["Sc", 0.9819, 0.6154, 0.3134], ["Sc", 0.1332, 0.2742, 0.5274], ["O", 0.5517, 0.368, 0.2646], ["Sc", 0.6809, 0.3469, 0.7099], ["La", 0.7154, 0.1194, 0.4755], ["O", 0.3144, 0.9551, 0.4924], ["Sc", 0.5782, 0.8544, 0.5754], ["Sc", 0.8291, 0.173, 0.8086], ["Sc", 0.0309, 0.096, 0.4106], ["O", 0.2061, 0.6985, 0.8667], ["O", 0.6936, 0.1524, 0.2594], ["O", 0.9782, 0.7954, 0.3033], ["O", 0.654, 0.723, 0.3107], ["O", 0.6177, 0.2138, 0.3684], ["O", 0.4062, 0.7079, 0.5326], ["O", 0.2245, 0.7668, 0.6316], ["La", 0.3664, 0.1296, 0.4214], ["Sc", 0.2366, 0.6101, 0.5874], ["La", 0.0033, 0.3115, 0.6762], ["O", 0.58, 0.2411, 0.4884], ["O", 0.0177, 0.8852, 0.4939], ["O", 0.9672, 0.0686, 0.2657], ["La", 0.2833, 0.6002, 0.27], ["O", 0.1601, 0.7172, 0.267], ["La", 0.5671, 0.2871, 0.8607], ["O", 0.4863, 0.6247, 0.413], ["O", 0.3844, 0.5742, 0.6408], ["O", 0.5161, 0.3782, 0.6734], ["La", 0.8834, 0.5271, 0.5513], ["O", 0.0527, 0.2655, 0.3659], ["H", 0.0712, 0.308, 0.2075], ["H", 0.6645, 0.098, 0.2231], ["H", 0.4604, 0.2891, 0.2525], ["H", 0.565, 0.8035, 0.2817], ["H", 0.9879, 0.9045, 0.8618], ["H", 0.8655, 0.5313, 0.913], ["H", 0.2953, 0.7208, 0.8845], ["H", 0.5749, 0.8431, 0.9065]]}, "definitions": "The barrier for holes is the channel's valence edge less the insulator's, and that for electrons is the insulator's conduction edge less the channel's. By our own rule, the glass's valence edge passes over one filled level for every 20 anions, which in oxides usually puts it 0.2 to 0.7 eV under the highest, and with nitrogen can put it further. Its conduction edge passes over up to as many empty levels that are spread over fewer than ten atoms.", "run_times": ["r²SCAN and HSE06 on the channel in our DFT code, 2 runs (3 to 12 atoms): 22 to 28 s each on 16 vCPUs (AMD EPYC, Intel Xeon).", "melt, quench and vibrations of the glass with PET-MAD, 6 runs (100 atoms): 1,862 to 2,457 s each on 4 vCPUs (AMD EPYC).", "r²SCAN relaxation of the glass in our DFT code, 6 runs (100 atoms): 125 to 607 s each on 16 vCPUs (AMD EPYC, Intel Xeon).", "levels of the glass in our DFT code, once with HSE06 and twice with dielectric-dependent PBE0, 6 runs (100 atoms): 281 to 528 s each on 16 vCPUs (AMD EPYC).", "melt and quench of the film with PET-MAD, 16 runs (122 atoms): 1,379 to 2,052 s each on 4 vCPUs (AMD EPYC, Intel Xeon).", "relaxation of the sheet on the film with PET-MAD and D3, 16 runs (158 atoms): 393 to 631 s each on 4 vCPUs (AMD EPYC).", "r²SCAN+rVV10 relaxation of the stack in our DFT code, 16 runs (158 atoms): 63 to 123 s each on 16 vCPUs (AMD EPYC, Intel Xeon)."]}